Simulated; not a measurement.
{"material": "amorphous SiO₂/largely crystalline HfO₂ with an oxide layer of 75% Ge and 25% Pa", "family": "dipole layers between amorphous silica and largely crystalline hafnia", "design": {"dopant": "Pa", "codopant": "Ge", "share": 75}, "added_cations_1e14_per_cm2": {"Ge": 5.44, "Pa": 1.81}, "method": "Learned potentials made this structure. NEP89 quenched the two films, and PET-MAD relaxed them, and then, with every mass set to 25 u, melted the middle of the stack at 5000 K, held it at 3200 K for 4.5 ps, cooled it to 1400 K in 9 ps and then to 100 K, and relaxed it. r²SCAN at 500 eV (PAW, Γ point, dipole correction) then relaxed it for up to 12 steps, towards 0.12 eV/Å. Atoms tagged 0 stayed where the potentials put them, and those tagged 2 moved as one body. The undoped stacks' and crystalline oxides' values were calculated beforehand in the DFT code, with the same PAW files. A threshold shift is the vacuum step of a blank, which is the same stack with a layer of HfO₂, less this stack's.", "check_against_measurements": "This method missed its check: for six elements, differences between mean shifts were 0.32 V off, where 0.25 was allowed and predicting no change gives 0.44. That supports a large change's direction, and not its size. The other quantities are unchecked. No measured shift was compared for Ge. No measured shift was compared for Pa.", "limits": "There is no silicon channel, gate metal or fixed charge, and the layer was put at the interface by hand. The potentials have no explicit long-range electrostatics. PET-MAD's energies favour large dipoles more than r²SCAN's do, so it probably exaggerates differences between layers. The slab's free faces can set its gap. The melt's height is fixed by an assumed volume for each oxide, which the added thickness mostly repeats.", "note": "This is one small glass. Its step scatters from glass to glass by 0.6 to 1.2 V, depending on the layer, so only the mean of many is a prediction. A state's shares are as the DFT code divides it among the atoms, and another division would give other shares.", "zero_of_the_shifts": "The blank only adds HfO₂ to HfO₂, which should shift nothing, yet its vacuum step lies 0.26 ± 0.05 V from that of the stack with no layer, for an unknown cause. So the zero of these shifts is unsure by about that much, and those from the blank were mostly more negative than the measured ones. This layer's mean shift is negative from the blank and positive from the stack with no layer, so the calculation doesn't show which way it moves a threshold.", "threshold_shift_of_all_cells_V": {"mean": -0.126, "standard_error": 0.066, "cells": 125, "mean_from_the_stack_with_no_layer": 0.135}, "r2SCAN": {"vacuum_step_hafnia_less_silica_eV": -1.877, "slab_gap_eV": 2.841, "highest_filled_state_shares": {"Si": 0.03, "O": 0.95, "Hf": 0.02, "Ge": 0.01, "Pa": 0.0}, "lowest_empty_state_shares": {"Si": 0.0, "O": 0.1, "Hf": 0.01, "Ge": 0.0, "Pa": 0.89}, "threshold_shift_V": 0.473, "largest_force_left_eV_per_angstrom": 0.073, "dopants": {"Ge": {"effective_coordination_number": 4.03, "oxygen_bond_angstrom": 1.765, "share_of_its_oxygens_on_Si": 0.05, "share_of_its_oxygens_on_Hf": 0.67}, "Pa": {"effective_coordination_number": 4.98, "oxygen_bond_angstrom": 2.165, "share_of_its_oxygens_on_Si": 0.0, "share_of_its_oxygens_on_Hf": 0.82}}, "Si_O_Si_bridges": 46, "oxygens_on_one_Si": 4, "O_O_bonds": 0}, "structure_from_the_learned_potentials": {"cell_angstrom": [10.5, 10.5, 29.0], "elements": "Si O Si O O Si Si O Si O O O O Si O Si O O O O Si O Si O O Si Si Si O O O O Si O O Si O O O Si O O O Si O Si O O O O O O O Si Si O O O O O O O Si Si Si O Si O O Si O O O Hf O O O Hf Hf O Hf O O O O O O O O O O Hf O O O Hf O O O Hf O O O O O Hf O O O Hf O Hf O Hf Hf O Hf O O O O O Hf Hf O Hf Hf O O O Hf O Hf Hf O O Hf O O O Hf O Hf Hf O O O Ge O O O O O Ge O Ge O Pa O O O O O Ge Ge O Ge O Pa", "tags": "0000110001101111111110100001111010101101010011010100110011100000000011001221112122121221222111111121221122212212212212111222111122122112212221111111111111111111111111111", "positions_angstrom": [[4.75, 7.036, 8.503], [2.42, 5.132, 5.757], [0.911, 1.338, 6.022], [9.968, 1.146, 5.253], [8.225, 1.474, 11.894], [7.345, 5.67, 9.158], [4.015, 5.354, 6.135], [6.361, 6.863, 8.713], [9.177, 10.267, 5.686], [0.166, 8.214, 10.15], [5.498, 0.642, 11.778], [8.077, 5.046, 7.856], [2.945, 4.808, 10.007], [4.028, 0.607, 11.003], [6.442, 4.634, 10.083], [0.018, 8.448, 11.815], [0.431, 4.131, 10.147], [1.505, 7.751, 20.068], [4.495, 0.843, 9.407], [2.368, 8.522, 9.088], [1.562, 4.746, 9.181], [4.184, 5.686, 7.744], [3.165, 8.223, 10.464], [8.884, 2.545, 7.968], [4.571, 6.675, 5.347], [6.017, 2.934, 6.11], [1.333, 4.062, 6.351], [6.956, 0.728, 11.127], [1.094, 8.146, 12.961], [7.148, 5.806, 12.325], [3.474, 9.568, 11.252], [9.097, 10.41, 7.326], [0.388, 4.126, 11.771], [2.568, 8.235, 5.366], [4.545, 5.229, 11.96], [8.727, 3.839, 6.994], [7.874, 9.866, 10.917], [6.97, 1.356, 9.626], [7.56, 3.459, 5.905], [8.626, 6.211, 11.747], [10.188, 4.301, 6.357], [6.226, 3.28, 12.355], [1.618, 2.688, 5.516], [0.97, 7.788, 8.719], [1.042, 6.191, 8.704], [9.201, 0.347, 11.159], [4.386, 8.223, 7.443], [0.207, 2.635, 12.256], [6.209, 0.022, 7.362], [9.847, 0.808, 9.76], [0.701, 8.116, 7.184], [10.209, 9.089, 5.166], [9.697, 5.101, 12.256], [3.022, 5.473, 11.482], [6.171, 10.5, 5.732], [0.667, 1.459, 7.622], [8.521, 6.203, 10.128], [7.007, 9.576, 18.356], [4.508, 7.489, 10.003], [5.818, 1.536, 5.27], [7.659, 10.104, 5.156], [1.819, 3.884, 7.872], [4.148, 8.184, 5.82], [5.887, 1.155, 8.471], [1.2, 8.951, 5.88], [4.926, 4.071, 5.717], [9.696, 1.158, 8.212], [5.078, 9.391, 5.23], [0.806, 5.097, 15.389], [6.074, 4.764, 11.664], [1.77, 10.483, 5.892], [5.759, 2.565, 7.68], [3.913, 10.382, 19.717], [4.34, 2.505, 23.42], [0.34, 9.508, 21.832], [6.969, 8.089, 16.112], [6.271, 3.402, 17.617], [5.378, 9.191, 19.572], [7.006, 7.755, 22.317], [3.208, 6.599, 13.778], [4.342, 6.003, 23.419], [3.197, 0.755, 23.842], [9.534, 3.401, 16.861], [5.639, 7.753, 23.789], [8.295, 5.642, 15.771], [0.342, 6.007, 21.831], [5.59, 9.507, 21.833], [9.153, 7.656, 12.219], [0.387, 4.254, 23.786], [8.116, 2.505, 22.028], [8.118, 6.005, 22.026], [2.737, 3.982, 18.588], [10.269, 1.55, 14.746], [6.811, 7.773, 20.219], [1.85, 4.721, 12.362], [0.231, 5.937, 19.652], [3.271, 0.862, 16.668], [1.655, 9.459, 18.202], [8.446, 4.255, 23.839], [5.771, 6.043, 19.799], [5.587, 2.506, 21.833], [3.198, 7.756, 23.841], [9.588, 4.284, 19.658], [2.588, 2.813, 14.391], [0.337, 2.504, 21.829], [9.592, 2.504, 23.416], [3.196, 4.256, 23.844], [3.837, 2.32, 19.087], [5.638, 4.254, 23.789], [9.594, 9.504, 23.42], [8.098, 1.082, 16.817], [9.591, 6.004, 23.416], [0.39, 0.756, 23.788], [5.716, 2.882, 19.45], [1.755, 4.255, 22.316], [2.868, 9.506, 22.029], [2.625, 0.769, 18.55], [5.59, 6.004, 21.832], [6.756, 1.131, 19.724], [3.455, 3.683, 16.629], [2.522, 7.009, 11.308], [8.448, 0.757, 23.844], [4.342, 9.505, 23.418], [7.005, 0.755, 22.318], [6.829, 4.332, 20.264], [0.188, 9.389, 19.636], [2.741, 7.759, 18.197], [1.333, 2.469, 18.267], [2.865, 2.506, 22.031], [2.869, 6.004, 22.029], [6.512, 4.906, 16.374], [5.638, 0.757, 23.791], [1.754, 0.754, 22.314], [2.5, 8.54, 14.37], [1.545, 4.197, 20.236], [8.117, 9.505, 22.035], [1.757, 7.755, 22.315], [1.306, 0.706, 20.199], [8.448, 7.752, 23.843], [0.389, 7.756, 23.787], [7.004, 4.255, 22.315], [1.972, 5.853, 18.275], [0.01, 2.577, 19.777], [1.461, 1.508, 13.314], [2.079, 10.424, 14.256], [10.348, 10.11, 12.013], [4.483, 8.796, 14.698], [7.959, 0.556, 18.462], [9.387, 0.832, 19.466], [4.408, 4.678, 19.377], [9.491, 7.62, 19.731], [4.528, 8.758, 17.562], [4.263, 7.46, 19.618], [3.66, 2.116, 15.606], [6.853, 6.115, 18.069], [5.222, 8.08, 16.064], [5.145, 1.684, 14.755], [8.284, 7.746, 17.79], [9.979, 6.181, 17.673], [2.346, 7.532, 16.14], [2.902, 1.477, 11.753], [4.851, 6.297, 16.3], [7.629, 3.059, 14.953], [6.114, 2.963, 14.056], [9.009, 2.141, 15.713], [9.57, 9.346, 17.854], [9.848, 5.041, 16.319], [5.348, 4.409, 14.738], [2.939, 5.285, 15.139]]}, "structure_after_r2SCAN": {"cell_angstrom": [10.5, 10.5, 29.0], "elements": "Si O Si O O Si Si O Si O O O O Si O Si O O O O Si O Si O O Si Si Si O O O O Si O O Si O O O Si O O O Si O Si O O O O O O O Si Si O O O O O O O Si Si Si O Si O O Si O O O Hf O O O Hf Hf O Hf O O O O O O O O O O Hf O O O Hf O O O Hf O O O O O Hf O O O Hf O Hf O Hf Hf O Hf O O O O O Hf Hf O Hf Hf O O O Hf O Hf Hf O O Hf O O O Hf O Hf Hf O O O Ge O O O O O Ge O Ge O Pa O O O O O Ge Ge O Ge O Pa", "tags": "0000110001101111111110100001111010101101010011010100110011100000000011001221112122121221222111111121221122212212212212111222111122122112212221111111111111111111111111111", "positions_angstrom": [[4.75, 7.036, 8.503], [2.42, 5.132, 5.757], [0.911, 1.338, 6.022], [9.968, 1.146, 5.253], [8.221, 1.361, 11.916], [7.356, 5.679, 9.148], [4.015, 5.354, 6.135], [6.361, 6.863, 8.713], [9.177, 10.267, 5.686], [0.163, 8.191, 10.154], [5.516, 0.534, 11.741], [8.077, 5.046, 7.856], [2.97, 4.771, 9.996], [4.05, 0.53, 10.961], [6.456, 4.626, 10.036], [0.045, 8.406, 11.82], [0.452, 4.142, 10.155], [1.839, 7.589, 19.904], [4.505, 0.775, 9.378], [2.36, 8.535, 9.1], [1.582, 4.743, 9.181], [4.184, 5.686, 7.744], [3.156, 8.181, 10.457], [8.884, 2.545, 7.968], [4.571, 6.675, 5.347], [6.017, 2.934, 6.11], [1.333, 4.062, 6.351], [6.971, 0.641, 11.092], [1.155, 8.138, 12.941], [7.167, 5.75, 12.316], [3.491, 9.498, 11.282], [9.097, 10.41, 7.326], [0.422, 4.095, 11.776], [2.568, 8.235, 5.366], [4.58, 5.128, 11.927], [8.727, 3.839, 6.994], [7.911, 9.8, 10.832], [6.97, 1.345, 9.629], [7.56, 3.459, 5.905], [8.651, 6.171, 11.753], [10.188, 4.301, 6.357], [6.315, 3.197, 12.222], [1.618, 2.688, 5.516], [0.97, 7.788, 8.719], [1.084, 6.195, 8.703], [9.216, 0.287, 11.136], [4.386, 8.223, 7.443], [0.241, 2.603, 12.255], [6.209, 0.022, 7.362], [9.863, 0.811, 9.763], [0.701, 8.116, 7.184], [10.209, 9.089, 5.166], [9.723, 5.065, 12.264], [3.054, 5.424, 11.474], [6.171, 10.5, 5.732], [0.667, 1.459, 7.622], [8.53, 6.197, 10.136], [7.214, 9.403, 18.19], [4.506, 7.462, 10.006], [5.818, 1.536, 5.27], [7.659, 10.104, 5.156], [1.819, 3.884, 7.872], [4.148, 8.184, 5.82], [5.887, 1.155, 8.471], [1.2, 8.951, 5.88], [4.926, 4.071, 5.717], [9.696, 1.158, 8.212], [5.078, 9.391, 5.23], [1.021, 5.03, 15.233], [6.113, 4.708, 11.614], [1.77, 10.483, 5.892], [5.759, 2.565, 7.68], [4.196, 10.191, 19.552], [4.685, 2.338, 23.247], [0.685, 9.342, 21.658], [7.208, 7.93, 16.034], [6.508, 3.317, 17.456], [5.659, 9.008, 19.438], [7.351, 7.588, 22.144], [3.319, 6.508, 13.645], [4.688, 5.836, 23.246], [3.542, 0.588, 23.669], [9.798, 3.282, 16.678], [5.984, 7.586, 23.616], [8.516, 5.542, 15.629], [0.687, 5.84, 21.658], [5.936, 9.34, 21.66], [9.187, 7.611, 12.25], [0.732, 4.088, 23.613], [8.461, 2.338, 21.855], [8.464, 5.838, 21.853], [3.076, 3.793, 18.422], [10.385, 1.333, 14.645], [7.149, 7.565, 20.012], [1.893, 4.667, 12.361], [0.574, 5.777, 19.464], [3.497, 0.684, 16.474], [1.88, 9.298, 18.033], [8.792, 4.088, 23.666], [6.047, 5.832, 19.633], [5.933, 2.339, 21.66], [3.544, 7.589, 23.668], [9.924, 4.147, 19.487], [2.678, 2.694, 14.255], [0.682, 2.337, 21.656], [9.937, 2.337, 23.243], [3.541, 4.089, 23.671], [4.193, 2.117, 18.82], [5.983, 4.087, 23.616], [9.94, 9.337, 23.247], [8.278, 1.028, 16.76], [9.936, 5.837, 23.244], [0.735, 0.589, 23.615], [6.066, 2.671, 19.276], [2.1, 4.088, 22.142], [3.214, 9.339, 21.856], [2.929, 0.592, 18.372], [5.936, 5.838, 21.659], [7.118, 0.939, 19.591], [3.655, 3.533, 16.424], [2.513, 6.947, 11.268], [8.794, 0.59, 23.671], [4.687, 9.338, 23.245], [7.35, 0.588, 22.145], [7.16, 4.151, 20.087], [0.486, 9.27, 19.506], [3.018, 7.611, 18.023], [1.655, 2.299, 18.116], [3.211, 2.339, 21.858], [3.214, 5.837, 21.856], [6.729, 4.79, 16.191], [5.984, 0.59, 23.618], [2.1, 0.587, 22.141], [2.711, 8.475, 14.232], [1.875, 4.046, 20.062], [8.462, 9.338, 21.862], [2.102, 7.588, 22.142], [1.649, 0.544, 20.044], [8.793, 7.585, 23.67], [0.734, 7.589, 23.614], [7.349, 4.088, 22.142], [2.305, 5.673, 18.054], [0.338, 2.434, 19.622], [1.503, 1.376, 13.21], [2.325, 10.37, 14.163], [10.376, 10.074, 12.002], [4.724, 8.661, 14.529], [8.349, 0.281, 18.325], [9.706, 0.719, 19.419], [4.687, 4.444, 19.354], [9.829, 7.478, 19.543], [4.754, 8.624, 17.392], [4.568, 7.267, 19.431], [3.784, 1.948, 15.396], [7.089, 5.967, 17.894], [5.463, 7.954, 15.898], [5.288, 1.56, 14.562], [8.496, 7.575, 17.72], [10.234, 6.059, 17.521], [2.57, 7.433, 15.976], [2.912, 1.417, 11.658], [5.048, 6.179, 16.14], [7.787, 2.949, 14.831], [6.271, 2.842, 13.916], [9.162, 2.015, 15.601], [9.663, 9.363, 17.842], [10.065, 4.931, 16.156], [5.51, 4.286, 14.598], [3.129, 5.174, 15.005]]}, "run_times": ["melt and quench of 2 cells with the learned potential PET-MAD, 64 runs (169 atoms): 3,075 to 6,263 s each on 4 vCPUs (AMD EPYC, Intel Xeon).", "r²SCAN relaxation, 128 runs (169 atoms): 196 to 2,552 s each on 16 vCPUs (AMD EPYC, Intel Xeon).", "HSE06 single point, 4 runs (169 atoms): 433 to 587 s each on 16 vCPUs (AMD EPYC)."]}